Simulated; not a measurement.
{"film": "amorphous In–Ga–Zn oxide (In:Ga:Zn = 1:1:4)", "defect": "one added H", "method": "Plane-wave PAW DFT in VASP 6.6.1, with the potentials In_d, Ga_d_GW, Zn, O and H, at 450 eV, in a periodic amorphous cell of about 72 metal atoms, made self-consistent at the one k-point (¼, ¼, ¼). Each run begins with a rough one in PBEsol, which in a charged cell gives a BRMIX warning, as it starts from neutral atoms. Every run is a single point at a structure that r²SCAN relaxed in our DFT code, in a cell that a learned potential had quenched. A defect's structure is a minimum from a search about one site. It needn't be the lowest there, nor its charge the stable one. The cell has one defect for about 100 O, and a uniform background cancels any charge. Its O are matched to the perfect film's by the least movement, which also names any vacant site, and a distance from the defect is from the nearest of that site and its H. The O K edge is the absorption of X-rays by one O's 1s electron, in the dipole approximation, as the mean of three polarisations. The cell is made self-consistent, without spin, with a whole 1s electron or half of one taken from that O and from the cell, in the meta-GGA r²SCAN or LAK. With that density held, the empty levels are found at four special k-points. A line's energy is its level, plus the cost in total energy of the whole hole in the same functional, plus one constant for each method, which puts crystalline ZnO's highest peak at 537.6 eV, the median of seven published spectra, which span 1.1 eV. Lines are Gaussians, 1 eV wide at half height, and there are no vibrations or excitations of a second electron. Everything is for 528 to 548 eV. The edge is where the cross-section first reaches 0.25 Mb, the mean energy is weighted by it, and a peak is a maximum that stands out by 3% of the highest. An initial-state shift is the depth of r²SCAN's 1s level with no hole, less the mean in the perfect cell. For that, the levels of the half of the atoms that lie furthest from the defect are aligned with the perfect cell's. The O is the hydroxyl's, or at a vacancy the one within 4 Å whose level the vacancy changes most, up or down. It's compared with the O at the same site of the perfect film. A film's spectrum would be the mean over all its O. The initial-state shifts aren't corrected for the charged defect's periodic images or background. In, Ga and Zn count as bonded to O within 2.65, 2.35 and 2.5 Å, and to H within 2.45, 2.2 and 2.25, and H to O within 1.3.", "film's_making": "The film is modelled by 6 cubic, periodic and stoichiometric cells of 156 atoms, with no surface and no hydrogen of their own. A learned potential cooled each from a melt, at 10 K/ps from 1,900 to 700 K, at no pressure. 2 more of this film's cells were dropped for beginning to crystallise. r²SCAN relaxed the cells to zero pressure, though a cube keeps a shear stress of about 1 GPa, and aged them: it put a vacancy (neutral, and +2) or a proton at each O, or a hydride beside each metal atom, relaxed, undid that and relaxed again, and kept any form that was over 0.04 eV lower with no O–O or metal–metal bond. A wider search can still find lower ones. A sputtered or ALD film isn't made so, and its structure may differ.", "known_errors": "At three sites in r²SCAN with a whole hole, a 3×3×3 mesh in place of the four k-points changed the cross-section by 1% on average, and moved the edge and peaks by at most 0.1 eV, though a faint peak can come or go. No larger cell was tried, and no second code has repeated a spectrum.", "lab_check": "Six measured peaks of crystalline β-Ga₂O₃, In₂O₃ and Mg(OH)₂ were compared with our nearest ones. On the scale that we had fixed beforehand, from the highest peaks of ZnO and MgO, r²SCAN's with a whole hole were 1.0 eV off on average, or 30% of the peaks' spacing, which misses our bar of 15%. That matched different peaks of MgO, so after seeing the spectra we set the scale here on ZnO alone. On it the miss is 0.5 eV (15%) with a whole hole in either functional, which is no fresh test. Half a hole does as well on the oxides, but gives no separate first peak in the hydroxide. The heights weren't checked, and we found no measured spectrum of a film like these or of a defect.", "series": "O K edges: added H atoms in amorphous In–Ga–Zn oxide (In:Ga:Zn = 1:1:4)", "cell": {"name": "cell 1, site 131", "atoms_with_no_defect": "In12 Ga12 Zn48 O84", "side_Å": 12.49, "film's_density_g/cm³": 5.7}, "charge": "+1", "hydrogen_is": "a hydroxyl", "atoms_within_4_Å_of_the_defect_or_described_below,_by_their_numbers_in_this_cell,_xyz_in_Å": "H 156: 0.00 0.00 0.00; O 97: 0.76 0.38 0.48; O 136: -0.28 0.41 -2.01; O 116: -0.16 -2.27 0.24; Zn 49: 1.56 1.00 -1.36; Zn 70: 0.07 1.66 1.86; Zn 59: -2.02 -1.54 0.18; O 110: -2.53 0.32 -0.13; In 10: 1.71 -1.47 1.23; Ga 13: -1.86 1.18 -1.64; O 131: -0.33 0.40 3.34; O 150: -1.54 2.70 1.43; O 124: 2.39 -2.41 -0.60; Zn 44: -0.29 -0.86 -3.42; Zn 33: -1.23 -1.33 3.07; O 106: 2.80 0.19 2.43; O 139: 3.10 2.08 -0.24; Zn 50: -3.19 1.86 0.72; O 113: 0.38 -2.48 2.84; In 1: 0.74 -3.44 -1.44; O 146: 1.44 2.75 -2.22; O 90: -2.82 -1.62 2.00; O 104: -2.06 2.97 -1.23; O 100: 3.25 0.06 -2.16; Zn 64: 2.97 2.05 1.66", "O": "atom 97", "is": "a hydroxyl's O", "neighbours_(and_how_many_O_each_metal_has)": "Zn at 2.01 Å (4 O), Zn at 2.09 Å (5 O), In at 2.21 Å (6 O); H at 0.974 Å", "from_the_defect_Å": 0.97, "in_the_perfect_film": "Zn at 1.94 Å (4 O), Zn at 1.97 Å (4 O), Zn at 2.13 Å (4 O), In at 2.13 Å (6 O)", "moved_from_there_Å": 0.46, "initial-state_shift_in_r²SCAN_eV": 1.26, "of_which_the_change_from_the_perfect_film_eV": 1.18, "absorption_in_the_perfect_film": {"cross-section_in_Mb_at_every_0.5_eV_from_528_eV": {"r²SCAN, whole hole": "0.00 0.00 0.00 0.00 0.00 0.02 0.07 0.15 0.29 0.52 0.76 0.94 1.00 0.93 0.82 0.77 0.78 0.74 0.80 0.91 0.80 0.60 0.55 0.53 0.50 0.47 0.47 0.46 0.44 0.42 0.42 0.45 0.44 0.39 0.36 0.32 0.29 0.28 0.27 0.29 0.33", "r²SCAN, half a hole": "0.00 0.00 0.00 0.00 0.02 0.06 0.12 0.20 0.34 0.50 0.70 0.88 0.97 0.93 0.88 0.94 0.90 0.86 0.98 1.07 0.94 0.79 0.74 0.71 0.68 0.65 0.61 0.56 0.52 0.49 0.52 0.55 0.52 0.48 0.43 0.37 0.34 0.32 0.33 0.35 0.35", "LAK, whole hole": "0.00 0.00 0.00 0.00 0.00 0.03 0.08 0.16 0.33 0.58 0.82 0.97 0.98 0.90 0.77 0.73 0.74 0.71 0.77 0.87 0.75 0.56 0.52 0.50 0.47 0.45 0.46 0.45 0.43 0.41 0.41 0.43 0.42 0.37 0.35 0.32 0.29 0.27 0.27 0.29 0.32"}, "peaks_in_eV_(and_Mb)": {"r²SCAN, whole hole": "533.9 (1.00), 537.5 (0.91), 543.6 (0.45)", "r²SCAN, half a hole": "534.0 (0.98), 535.6 (0.94), 537.4 (1.07), 543.4 (0.55)", "LAK, whole hole": "533.8 (0.99), 537.5 (0.87)"}, "edge_eV": {"r²SCAN, whole hole": 531.88, "r²SCAN, half a hole": 531.69, "LAK, whole hole": 531.81}, "mean_energy_eV": {"r²SCAN, whole hole": 538.38, "r²SCAN, half a hole": 538.6, "LAK, whole hole": 538.31}}, "absorption_with_the_defect": {"cross-section_in_Mb_at_every_0.5_eV_from_528_eV": {"r²SCAN, whole hole": "0.00 0.00 0.00 0.00 0.00 0.00 0.00 0.00 0.00 0.02 0.07 0.16 0.35 0.64 0.93 1.18 1.27 1.26 1.30 1.24 1.01 0.81 0.82 0.76 0.62 0.52 0.49 0.48 0.46 0.43 0.43 0.46 0.51 0.55 0.57 0.54 0.49 0.42 0.34 0.30 0.30", "r²SCAN, half a hole": "0.00 0.00 0.00 0.00 0.00 0.00 0.00 0.00 0.02 0.05 0.10 0.19 0.33 0.49 0.68 0.86 0.95 0.98 1.07 1.21 1.14 1.04 1.07 1.10 0.98 0.80 0.71 0.66 0.60 0.55 0.54 0.56 0.61 0.69 0.73 0.69 0.59 0.48 0.40 0.36 0.34", "LAK, whole hole": "0.00 0.00 0.00 0.00 0.00 0.00 0.00 0.00 0.00 0.02 0.06 0.15 0.33 0.64 0.95 1.22 1.35 1.32 1.30 1.18 0.94 0.75 0.76 0.74 0.62 0.51 0.46 0.45 0.45 0.43 0.42 0.45 0.49 0.53 0.55 0.53 0.49 0.42 0.34 0.30 0.29"}, "peaks_in_eV_(and_Mb)": {"r²SCAN, whole hole": "537.1 (1.30), 545.0 (0.57)", "r²SCAN, half a hole": "537.6 (1.21), 539.4 (1.11), 545.0 (0.73)", "LAK, whole hole": "536.0 (1.35), 545.0 (0.55)"}, "edge_eV": {"r²SCAN, whole hole": 533.77, "r²SCAN, half a hole": 533.72, "LAK, whole hole": 533.81}, "mean_energy_eV": {"r²SCAN, whole hole": 539.49, "r²SCAN, half a hole": 540.08, "LAK, whole hole": 539.45}}, "change_from_the_perfect_film_eV": {"edge": {"r²SCAN, whole hole": 1.89, "r²SCAN, half a hole": 2.03, "LAK, whole hole": 2.01}, "mean energy": {"r²SCAN, whole hole": 1.11, "r²SCAN, half a hole": 1.48, "LAK, whole hole": 1.15}}, "run_times": ["r²SCAN ground state, with core levels and field gradients, in VASP, 2 runs (156 to 157 atoms): 529 to 739 s each on 16 vCPUs (AMD EPYC).", "r²SCAN single point with a core hole, and its absorption at that density, in VASP, 2 runs (156 to 157 atoms): 1,876 to 2,185 s each on 16 vCPUs (AMD EPYC, Intel Xeon).", "r²SCAN single point with half a core hole, and its absorption at that density, in VASP, 2 runs (156 to 157 atoms): 1,504 to 1,685 s each on 16 vCPUs (Intel Xeon).", "LAK single point with a core hole, and its absorption at that density, in VASP, 2 runs (156 to 157 atoms): 1,550 to 2,254 s each on 16 vCPUs (AMD EPYC, Intel Xeon).", "LAK ground state, with core levels and field gradients, in VASP, 2 runs (156 to 157 atoms): 659 to 803 s each on 16 vCPUs (AMD EPYC, Intel Xeon)."]}